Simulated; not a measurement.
{"formula": "NiGa2S4", "space_group": "P-3m1", "property": "one free layer's structure and bands, and the energy to peel it off the crystal", "method": {"name": "r²SCAN+rVV10, with HSE06 for the gap that is marked so", "program": "dft", "known_error": "Layers with moments or a Hubbard U are all but untested against measurement, and in our tests of r²SCAN+rVV10 on others its exfoliation energies lay within the wide scatter of measurements for three crystals and 35% under the one measurement for a fourth, the gaps of 11 monolayers were on average a fifth narrower than tunnelling spectra give on a substrate (which itself narrows them), and the ionisation energies of three dichalcogenides were within 0.15 eV of the usual values on a substrate, so that with the narrow gaps their affinities came out 0.4 to 0.6 eV too large, while wide-gap BN's ionisation energy was 1.5 eV too small. Those tests were all without HSE06."}, "notes": ["The gap is called direct or indirect in the zone of the layer's magnetic cell.", "The layer's values leave out spin–orbit coupling.", "The free layer keeps the order of spins that it has within the crystal, and no other was tried.", "The crystal's spins or orbitals distort it. The bulk structure given here averages that out, but the layer keeps it, and its strain and contacts are counted from the distorted crystal.", "The shortest contact between the crystal's layers is S–S.", "The layer was relaxed with about 14 Å of vacuum between its images, keeping its symmetry, and wasn't tested for distortions or unstable vibrations. Its cell is converged to about 0.3% by its stress, with any steps made between relaxations in fixed cells.", "The space group and the ground state are the bulk crystal's, as are the sizes of the errors in the later notes, though their warnings about the method hold for the layer too.", "The remaining notes are on the crystal's structure and ground state.", "Without a U, the gap in r²SCAN+rVV10 of a compound with moments on an open d shell can be several times too narrow.", "r²SCAN+rVV10 can choose the wrong magnetic order, or give one to a crystal that really has none."], "caution": "Some of these results are doubtful; see the notes after them.", "values": {"exfoliation_energy_meV_per_Å2": 16.3, "exfoliation_energy_meV_per_atom": 26, "layer_band_gap_eV": 1.2, "layer_gap_is_direct": true, "layer_valence_top_at": "Γ", "layer_conduction_bottom_at": "Γ", "layer_band_gap_hse06_eV": 2.25, "layer_ionisation_energy_eV": 4.85, "layer_electron_affinity_eV": 3.66, "layer_magnetic_order": "antiferromagnetic", "layer_thickness_between_outermost_nuclei_Å": 8.84, "layer_strain_when_freed_percent": 0.0, "layer_spacing_in_the_crystal_Å": 12.02, "shortest_contact_between_layers_Å": 3.81}, "structure": {"free_layer": {"layer_group_in_its_standard_setting": "p2_1/m11", "cell": {"a": 3.613, "b": 12.51, "gamma": 90.0}, "columns": ["element", "x", "y", "height_Å", "moment_within_its_sphere_μB"], "atoms": [["Ni", 0.75, 0.1234, -0.003, -1.41], ["Ni", 0.75, 0.6234, -0.003, 1.41], ["Ni", 0.25, 0.3766, 0.003, 1.41], ["Ni", 0.25, 0.8766, 0.003, -1.41], ["Ga", 0.75, 0.4581, -3.393, 0.01], ["Ga", 0.75, 0.9581, -3.393, -0.01], ["Ga", 0.25, 0.2081, -3.385, 0.0], ["Ga", 0.25, 0.7081, -3.385, 0.0], ["Ga", 0.75, 0.2919, 3.385, 0.0], ["Ga", 0.75, 0.7919, 3.385, 0.0], ["Ga", 0.25, 0.0419, 3.393, -0.01], ["Ga", 0.25, 0.5419, 3.393, 0.01], ["S", 0.25, 0.0415, -4.42, 0.0], ["S", 0.25, 0.5415, -4.42, 0.0], ["S", 0.75, 0.2914, -4.418, -0.01], ["S", 0.75, 0.7914, -4.418, 0.01], ["S", 0.75, 0.4585, -1.196, 0.15], ["S", 0.75, 0.9585, -1.196, -0.15], ["S", 0.25, 0.2089, -1.189, -0.05], ["S", 0.25, 0.7089, -1.189, 0.05], ["S", 0.75, 0.2911, 1.189, 0.05], ["S", 0.75, 0.7911, 1.189, -0.05], ["S", 0.25, 0.0415, 1.196, -0.15], ["S", 0.25, 0.5415, 1.196, 0.15], ["S", 0.25, 0.2086, 4.418, 0.01], ["S", 0.25, 0.7086, 4.418, -0.01], ["S", 0.75, 0.4585, 4.42, 0.0], ["S", 0.75, 0.9585, 4.42, 0.0]], "relaxed_in": "r²SCAN+rVV10"}, "bulk_crystal": {"cell": {"a": 3.612, "c": 12.022}, "sites": [["Ni", "1a", 0, 0, 0], ["Ga", "2d", "1/3", "2/3", 0.2818], ["S", "2d", "1/3", "2/3", 0.0991], ["S", "2d", "1/3", "2/3", 0.6327]], "relaxed_in": "r²SCAN+rVV10", "starting_structure": "a calculated one from the Materials Project"}}, "ground_state": {"method": "r²SCAN+rVV10", "program": "dft", "energy_above_hull_meV_per_atom": 0, "magnetic_order": "antiferromagnetic"}, "notes_on_the_results": {"notes": ["Where the edges lie is less sure than the gap, since other valleys may come close.", "In HSE06, by the DFT code, at the same positions and without spin–orbit coupling, the layer's gap is 2.25 eV. The crystal's gap in HSE06 is 2.09 eV.", "The cell given is the layer's magnetic one, with 2 times the area of its chemical cell.", "The remaining notes are on the crystal's structure and ground state.", "Learned potentials relaxed some other structures of this formula and put them higher, and DFT didn't calculate them, so one may still be lower.", "In rougher runs, whose k-points may differ, another magnetic order has nearly the lowest one's energy, and a gap in r²SCAN+rVV10 that is about 0.4 eV wider.", "In its magnetic order, a distortion shifts atoms by up to 0.02 Å, which is averaged out in the structure that is given."]}, "run_times": {"this_property": ["r²SCAN+rVV10 single point, 9 runs (28 atoms, spin-polarised): from 18 s (42 k-points) to 2.4 min (14 k-points, cell with vacuum) on 16 vCPUs, summing to 7.7 min.", "r²SCAN+rVV10 relaxation in a fixed cell, 3 runs (28 atoms, 14 k-points, spin-polarised, cell with vacuum, 3 steps): 1.8 to 2.6 min each on 16 vCPUs, summing to 6.5 min.", "r²SCAN+rVV10 single point with band energies, 2 runs (28 atoms, 14 k-points, spin-polarised, cell with vacuum): 58 s (bands at 12 k-points) and 3.0 min (bands at 33 k-points) on 16 vCPUs.", "HSE06 single point with band energies (28 atoms, 6 k-points, bands at 4 k-points, spin-polarised, cell with vacuum): 9.8 min on 32 vCPUs (Intel Xeon).", "HSE06 single point with band energies (28 atoms, 18 k-points, bands at 3 k-points, spin-polarised): 21 min on 16 vCPUs (Intel Xeon).", "Together these used 16 vCPU-hours."]}}